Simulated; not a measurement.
{"formula": "Ge4TeSe3", "space_group": "R3m", "property": "a calculation that gave no result", "of": {"calculation": "band gap's change with temperature"}, "method": {"name": "the non-adiabatic theory of Allen, Heine and Cardona, with r²SCAN's electrons and harmonic phonons from displaced atoms in a supercell", "program": "dft"}, "notes": ["The remaining notes are on the crystal's structure and ground state.", "The ground state's two gaps alone don't show whether spin–orbit coupling has inverted the bands.", "With spin–orbit coupling a gap in r²SCAN+rVV10 is usually too narrow, unless the bands are inverted, so it needn't be nearer the real one than the gap without."], "caution": "The crystal's structure or ground state is in some doubt; see the notes after the results.", "structure": {"cell": {"a": 7.955, "c": 10.702}, "sites": [["Ge", "3a", 0, 0, 0], ["Ge", "9b", 0.1599, 0.8401, 0.3338], ["Te", "3a", 0, 0, 0.5296], ["Se", "9b", 0.1672, 0.8328, 0.8763]], "relaxed_in": "r²SCAN+rVV10", "starting_structure": "an ordered model of a disordered alloy, made by putting other elements into a structure from the Materials Project or the Crystallography Open Database and relaxing it with the learned potential PET-OMat"}, "ground_state": {"method": "r²SCAN+rVV10", "program": "dft", "energy_above_hull_meV_per_atom": 65, "magnetic_order": "none"}, "notes_on_the_results": {"notes": ["The long polar waves need the crystal's Born charges, which couldn't be had. In r²SCAN the least direct gap is under 0.3 eV, which is too small for us to rely on the response to a field.", "The remaining notes are on the crystal's structure and ground state.", "In r²SCAN+rVV10, a gap as narrow as this crystal's is often half the real one, or less."]}, "run_times": {"this_calculation": ["r²SCAN single point (8 atoms, 200 k-points): 8 s on 4 vCPUs (AMD EPYC).", "r²SCAN DFPT permittivity and Born charges with their ground state (8 atoms, 200 k-points, 864-point k-mesh for the density and further k-points of its own for the field's response): 63 s on 16 vCPUs (AMD EPYC).", "The learned potential PET-OMAD, relaxation, and quasi-harmonic phonons in supercells (8-atom unit cell): 1.9 min on 4 vCPUs (AMD EPYC).", "r²SCAN+rVV10 single point, 7 runs (8 atoms, 200 k-points): 9 to 15 s each on 4 vCPUs (AMD EPYC), summing to 89 s.", "r²SCAN+rVV10 single point with band energies, 7 runs (8 atoms, 112 k-points, bands at 102 k-points): 7 to 13 s each on 16 vCPUs (AMD EPYC), summing to 65 s.", "The learned potential PET-MAD, relaxation, and quasi-harmonic phonons in supercells (8-atom unit cell): 1.9 min on 4 vCPUs (AMD EPYC).", "Together these used 56 vCPU-minutes."]}}